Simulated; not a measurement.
{"formula": "KHgAs", "space_group": "P6_3/mmc", "property": "Seebeck coefficient against doping and temperature", "of": {"carriers": "electrons"}, "method": {"name": "Boltzmann equation at a constant relaxation time, on r²SCAN's bands with spin–orbit coupling and without rVV10", "program": "The DFT code and BoltzTraP2 26.3.1", "known_error": "In our tests on six undoped semimetals at 300 K, it had the wrong sign in four, and missed the measured coefficients by 9 to 177 μV/K. In later tests with the DFT code on ScAs and WSi₂, whose bands overlap by over 1 eV, it had the right signs, and missed their small coefficients by up to 7 μV/K. In our tests on 18 doped crystals with gaps under 1 eV in r²SCAN, it missed 76 measured coefficients by 24 μV/K in the median, and nine in ten by under 100. Our checks add no k-points between the lines that a note describes, so a value can occasionally be off by several times what they show, above all where many bands cross near an edge, as in a supercell."}, "notes": ["The undoped values hang on the gap, and the coefficient above all on the assumption that electrons and holes have the same relaxation time.", "Each mass is that of one parabolic band with as many electrons and the same conductivity or Seebeck coefficient. Those are of the electrons alone, and count the undoped crystal's own among them.", "While one sign of carrier conducts, the coefficient depends on how the relaxation time changes with energy, and not on its length. The second set of values has scattering in proportion to the density of states, which in doped crystals missed measurements by more, nearly always falling short, and sometimes had the wrong sign.", "Doping only moves the Fermi level in the static crystal's bands, which is crude at 10²¹ per cm³. Phonon drag and polarons are left out, and whether the crystal can be so doped or so heated isn't calculated."], "caution": "Some of these results are doubtful; see the notes after them.", "structure": {"cell": {"a": 4.54, "c": 9.733}, "sites": [["K", "2a", 0, 0, 0], ["Hg", "2c", "1/3", "2/3", 0.25], ["As", "2d", "1/3", "2/3", 0.75]], "relaxed_in": "r²SCAN+rVV10", "starting_structure": "a measured one from the Crystallography Open Database"}, "values": {"net_doping_per_cm3": [1e+18, 1e+19, 1e+20, 1e+21], "seebeck_coefficient_microvolt_per_K": {"300 K": [-85, -113, -53, null], "600 K": [-81, -95, -91, null], "900 K": [-76, -83, -102, null]}, "seebeck_coefficient_with_scattering_by_density_of_states_microvolt_per_K": {"300 K": [-121, -94, -28, null], "600 K": [-105, -99, -58, null], "900 K": [-104, -102, -78, null]}, "seebeck_coefficient_by_axis_microvolt_per_K": {"a": {"300 K": [-86, -114, -54, null], "600 K": [-82, -96, -91, null], "900 K": [-77, -84, -102, null]}, "c": {"300 K": [18, -54, 29, null], "600 K": [33, 20, 27, null], "900 K": [58, 55, 51, null]}}, "conductivity_over_relaxation_time_1e18_per_ohm_m_s": {"300 K": [2.0, 2.9, 18, null], "600 K": [6.0, 6.5, 18, null], "900 K": [11, 11, 19, null]}, "conductivity_over_relaxation_time_by_axis_1e18_per_ohm_m_s": {"a": {"300 K": [3.0, 4.3, 27, null], "600 K": [8.9, 9.7, 26, null], "900 K": [16, 17, 28, null]}, "c": {"300 K": [0.079, 0.093, 0.21, null], "600 K": [0.17, 0.17, 0.18, null], "900 K": [0.2, 0.19, 0.17, null]}}, "undoped_seebeck_coefficient_microvolt_per_K": {"300 K": -78, "600 K": -79, "900 K": -75}, "undoped_seebeck_coefficient_with_scattering_by_density_of_states_microvolt_per_K": {"300 K": -124, "600 K": -106, "900 K": -105}, "undoped_seebeck_coefficient_by_axis_microvolt_per_K": {"a": {"300 K": -80, "600 K": -80, "900 K": -76}, "c": {"300 K": 28, "600 K": 35, "900 K": 58}}, "undoped_conductivity_over_relaxation_time_1e18_per_ohm_m_s": {"300 K": 1.9, "600 K": 5.9, "900 K": 11}, "undoped_conductivity_over_relaxation_time_by_axis_1e18_per_ohm_m_s": {"a": {"300 K": 2.9, "600 K": 8.8, "900 K": 16}, "c": {"300 K": 0.079, "600 K": 0.17, "900 K": 0.2}}, "undoped_carriers_of_each_sign_per_cm3": {"300 K": 7.3e+18, "600 K": 2.5e+19, "900 K": 4.8e+19}, "fermi_level_above_the_conduction_band_bottom_eV": {"300 K": [0.03, 0.05, 0.22, null], "600 K": [0.06, 0.08, 0.21, null], "900 K": [0.09, 0.1, 0.2, null]}, "conductivity_mass_in_electron_masses": {"300 K": [0.13, 0.13, 0.16, null], "600 K": [0.15, 0.15, 0.16, null], "900 K": [0.16, 0.16, 0.17, null]}, "seebeck_mass_in_electron_masses": {"300 K": [0.31, 0.31, 0.39, null], "600 K": [0.34, 0.34, 0.36, null], "900 K": [0.35, 0.35, 0.34, null]}, "highest_power_factor_over_relaxation_time_1e10_W_per_m_K2_s": {"300 K": 5.3, "600 K": 15, "900 K": 20}, "doping_at_that_power_factor_per_cm3": {"300 K": 7e+19, "600 K": 9e+19, "900 K": 1e+20}, "seebeck_coefficient_at_that_power_factor_microvolt_per_K": {"300 K": -66, "600 K": -96, "900 K": -95}, "with_a_coefficient_of_at_least_100_microvolt_per_K": {"highest_power_factor_over_relaxation_time_1e10_W_per_m_K2_s": {"300 K": 5.1, "600 K": 15, "900 K": 20}, "doping_at_that_power_factor_per_cm3": {"300 K": 2e+19, "600 K": 8e+19, "900 K": 1e+20}, "seebeck_coefficient_at_that_power_factor_microvolt_per_K": {"300 K": -101, "600 K": -101, "900 K": -100}}, "gap_of_these_bands_eV": 0.03}, "ground_state": {"method": "r²SCAN+rVV10", "program": "dft", "energy_above_hull_meV_per_atom": 0, "magnetic_order": "none"}, "notes_on_the_results": {"notes": ["The undoped crystal's own electrons and holes change the coefficient by 10 μV/K or more up to 10¹⁹ per cm³ at 300 K, up to 10¹⁹ at 600 K and up to 10²⁰ at 900 K, and the second set's often at heavier doping and lower temperature too. Those values hang on the gap, and on giving electrons and holes the same relaxation time. r²SCAN usually makes a gap too narrow.", "The bands have a gap of 0.03 eV, against an overlap of 0.07 eV without spin–orbit coupling. A narrow gap or an overlap can change much with the method, and these results with it.", "Within 0.3 eV of their bottom, the conduction bands have minima at Γ (one valley).", "The sums count the calculated bands' states within 1.2 eV of the band edges, with BoltzTraP2's limit on the Fermi function's argument (fd._FD_XMAX) set to 60. For the second set, our script finds the mean squared velocity at each energy in bins of 0.005 meV, on up to eight randomly shifted k-meshes.", "BoltzTraP2 interpolated the bands from 175 k-points that symmetry leaves distinct, and misses further points near the edges by about 1 meV. The crystal's lattice planes lie up to 9.7 Å apart, so each k-point near a band edge was put on a line of 16 across the zone, at right angles to those planes. As a check, the sums were repeated with lines of half as many, and with a Fourier series that is smoother from one line to the next, and on a coarser mesh of the interpolated bands, each time with other random shifts. That changes the given tables of Seebeck coefficients and conductivities by 4% or less, with a coefficient's size taken as at least 86 μV/K and at most 500.", "If the real crystal has a gap, even HSE06 may leave it too narrow or closed, since the structure was relaxed without one, which can move the bonds that set it.", "A null Seebeck coefficient at one doping is where the Fermi level would lie over 0.5 eV beyond the gap, which wasn't calculated.", "The values without an axis are for grains of all orientations side by side. It can conduct under 5% as well along c as it does at best, so the coefficient there is of little use, and a few carriers of the other sign can set it.", "The highest power factor is sought among the dopings of 10¹⁷ to 10²¹ per cm³ that give the coefficient the carriers' own sign, and leave the Fermi level within 0.5 eV of the gap. At 300, 600 and 900 K its coefficient is under 100 μV/K in size, so the carriers' own conduction of heat would leave a poor thermoelectric.", "The remaining notes are on the crystal's structure and ground state.", "Learned potentials relaxed some other structures of this formula and put them higher, and DFT didn't calculate them, so one may still be lower.", "The ground state's bands, in r²SCAN+rVV10, touch or overlap only slightly, and that functional can close a real gap."]}, "run_times": {"this_property": ["r²SCAN single point, 3 runs (6 atoms): from 4 s (256 k-points) to 11 s (605 k-points) on 4 vCPUs (AMD EPYC), summing to 20 s.", "r²SCAN single point with band energies, 3 runs (6 atoms, 324 k-points): from 9 s (bands at 20 k-points) to 12 s (bands at 129 k-points) on 4 vCPUs (AMD EPYC), summing to 31 s.", "r²SCAN single point with band energies (6 atoms, 324 k-points, bands at 361 k-points): 12 s on 16 vCPUs (AMD EPYC).", "r²SCAN+SOC single point with band energies, 4 runs (6 atoms, 405 k-points): from 9 s (bands at 30 k-points) to 12 s (bands at 66 k-points) on 16 vCPUs (AMD EPYC), summing to 41 s.", "r²SCAN+SOC single point with band energies (6 atoms, 405 k-points, bands at 40 k-points): 64 s on 4 vCPUs (Intel Xeon).", "BoltzTraP2, band interpolation and Boltzmann transport, 4 runs (6 atoms, 6 bands): from 12 s to 29 s (both of those: 175 irreducible k-points) on 4 vCPUs (Intel Xeon), summing to 82 s.", "BoltzTraP2, band interpolation and search for valleys (6 atoms, 6 bands, 141 irreducible k-points): 7 s on 4 vCPUs (Intel Xeon).", "Together these used 28 vCPU-minutes."]}}